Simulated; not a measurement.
{"formula": "BaMnSe3", "space_group": "P6_3/mmc", "property": "relaxed structure and formation energy", "method": {"name": "r²SCAN+rVV10", "program": "dft"}, "notes": ["A learned potential took the relaxation's first steps, and DFT finished it. No distortion of lower symmetry was looked for, except any that an order of spins or orbitals brings, so the crystal may be unstable against one.", "The hull is built from a list of measured and predicted phases of these elements, in the same method. Most of those were relaxed by a learned potential and then loosely by DFT, which in a few left the potential's cell as it was.", "In our tests the cohesive energies of 22 transition metals missed by 0.4 eV per atom on average, and a compound carries its elements' errors in proportion.", "The formation energy is relative to bcc Ba, antiferromagnetic δ-Mn (lower in r²SCAN+rVV10 than its usual form) and trigonal Se.", "r²SCAN+rVV10 can give a metal moments that are too large, or that the real one lacks, and can choose the wrong order."], "caution": "Some of these results are doubtful; see the notes after them.", "structure": {"cell": {"a": 6.93, "c": 6.011}, "sites": [["Ba", "2c", "1/3", "2/3", 0.25], ["Mn", "2a", 0, 0, 0], ["Se", "6h", 0.8353, 0.6706, 0.25]], "relaxed_in": "r²SCAN+rVV10", "before_relaxation": {"source": "a calculated one from the Alexandria database", "space_group": "P6_3/mmc", "cell": {"a": 7.024, "c": 6.005}, "sites": [["Ba", "2c", "1/3", "2/3", 0.25], ["Mn", "2a", 0, 0, 0], ["Se", "6h", 0.8363, 0.6726, 0.25]]}}, "values": {"formation_energy_eV_per_atom": -1.353, "energy_above_hull_meV_per_atom": 29, "cohesive_energy_eV_per_atom": 4.11, "band_gap_eV": 0.0, "states_at_fermi_level_per_eV_per_atom": 0.08, "unenhanced_sommerfeld_coefficient_mJ_per_K2_per_mol_of_atoms": 0.18, "density_g_per_cm3": 5.7, "volume_Å3_per_atom": 25.0, "magnetic_order": "antiferromagnetic", "kind_of_order_is_decided_in_this_method": true, "net_moment_μB_per_formula_unit": 0.0, "dimensions_of_bonding": 3, "is_polar": false, "nearest_neighbours_Å": {"Mn–Se": 2.48, "Ba–Se": 3.47}, "neighbours": {"Ba": "12 Se (6 at 3.47 and 6 at 3.62 Å) [BaSe₁₂ anticuboctahedron]", "Mn": "6 Se at 2.48 Å and 2 Mn at 3.01 Å [MnSe₆ octahedron]", "Se": "2 Mn at 2.48 Å (74° apart) and 4 Ba (2 at 3.47 and 2 at 3.62 Å)"}, "lowest_mixture_of_other_formulas": [{"formula": "Ba2MnSe3", "space_group": "Pnma", "share_of_atoms": 0.48, "formation_energy_eV_per_atom": -1.942, "structure_is_from": "the Materials Project"}, {"formula": "MnSe2", "space_group": "P-3m1", "share_of_atoms": 0.36, "formation_energy_eV_per_atom": -0.685, "structure_is_by_analogy": true}, {"formula": "BaSe3", "space_group": "P-42_1m", "share_of_atoms": 0.16, "formation_energy_eV_per_atom": -1.266, "structure_is_from": "the Materials Project"}], "energy_above_that_mixture_meV_per_atom": 29}, "notes_on_the_results": {"notes": ["The states at the Fermi level are averaged over about 0.1 eV. Its bands overlap so little that this average may be what gives it most of them, so they and the Sommerfeld coefficient are only rough.", "In a separate calculation of its elastic constants at 0 K, a strain lowered the structure's energy, so it came out mechanically unstable. These values are for it undistorted.", "Through its 12 Se, Ba shares faces with 8 Ba and 6 Mn, and corners with 6 Ba and 6 Mn. Through its 6 Se, Mn shares faces with 6 Ba and 2 Mn, and corners with 6 Ba.", "The MnSe₂ in the mixture lies 50 meV per atom below a measured form, which is in space group Pa-3 (COD 1010097).", "Another structure of this formula, one from Alexandria in space group C2/m, lies 3 meV per atom below the crystal, which counts as a tie, and has nearly the same volume.", "A non-collinear magnetic order, of which none was calculated, is likely to be lower.", "In its magnetic order, a distortion strains the crystal by up to 0.2%, which is averaged out in the structure that is given.", "It has no gap, as the valence and conduction bands overlap, by at least 0.13 eV.", "Its bands, in r²SCAN+rVV10, touch or overlap only slightly, and that functional can close a real gap."], "on_the_method": {"known_error": "On compounds with a large volume per atom in our tests, it missed measured formation enthalpies by 0.06 eV per atom and volumes by 1.7% on average. Its competing phases and elements may have used any of our builds. Put on one zero, their energies agreed within 0.13 meV per atom in nine of ten, but about one magnetic run in fifty ended in another state."}}, "run_times": {"relaxation_and_ground_state": ["The learned potential PET-OMat, first guess at the structure, which DFT may not use (10 atoms): 10 s on 4 vCPUs (AMD EPYC).", "r²SCAN+rVV10 single point, 2 runs (10 atoms, spin-polarised): 16 s (4×4×4 k-mesh) and 16 s (252 k-points, light settings) on 4 vCPUs (AMD EPYC).", "r²SCAN+rVV10 single point, 9 runs (spin-polarised): from 7 s (10 atoms, 288 k-points, light settings) to 29 s (20 atoms, 144 k-points, light settings) on 16 vCPUs, summing to 2.6 min.", "r²SCAN+rVV10 relaxation, 2 runs (spin-polarised): 15 s (10 atoms, 6×6×6 k-mesh, 5 steps) and 24 s (20 atoms, 72 k-points, 4 steps) on 16 vCPUs (AMD EPYC).", "r²SCAN+rVV10 single point with band energies, 3 runs (20 atoms, 72 k-points, spin-polarised): from 25 s (bands at 17 k-points) to 48 s (bands at 88 k-points) on 16 vCPUs (AMD EPYC), summing to 1.7 min.", "Together these used 82 vCPU-minutes."]}}